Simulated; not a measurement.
{"formula": "InIrBr6", "space_group": "C2", "property": "relaxed structure and formation energy", "method": {"name": "r²SCAN+rVV10", "program": "dft", "known_error": "On layered crystals in our tests, it missed measured formation enthalpies by 0.08 eV per atom and volumes by 1.9% on average. Its competing phases and elements may have used any of our builds. Put on one zero, their energies agreed within 0.13 meV per atom in nine of ten, but about one magnetic run in fifty ended in another state."}, "notes": ["A learned potential took the relaxation's first steps, and DFT finished it. No distortion of lower symmetry was looked for, except any that an order of spins or orbitals brings, so the crystal may be unstable against one.", "The values with spin–orbit coupling rest on a further run, with no atom moved. All the others leave it out.", "The hull is built from a list of measured and predicted phases of these elements, in the same method. Most of those were relaxed by a learned potential and then loosely by DFT, which in a few left the potential's cell as it was.", "In our tests the cohesive energies of 22 transition metals missed by 0.4 eV per atom on average, and a compound carries its elements' errors in proportion.", "A label such as Br1 counts that element's sites, in the structure's order.", "Through its 6 Br, In shares edges with 3 Ir. Through its 6 Br, Ir shares edges with 3 In.", "The formation energy is relative to fcc In, fcc Ir and solid Br₂.", "Our list of phases has no other structure of this formula, so none was compared.", "In our tests on compounds of Rh, Ir, Pd, Pt or Au with oxygen or a halogen, the gap in r²SCAN+rVV10 was typically 30 to 50% narrower than HSE06's, which may itself be too wide."], "structure": {"cell": {"a": 6.59, "b": 11.373, "c": 6.475, "beta": 109.12}, "sites": [["In", "2a", 0, 0, 0], ["Ir", "2a", 0, 0.6664, 0], ["Br", "4c", 0.226, 0.8213, 0.2401], ["Br", "4c", 0.2324, 0.6651, 0.7648], ["Br", "4c", 0.2323, 0.5132, 0.2381]], "relaxed_in": "r²SCAN+rVV10", "before_relaxation": {"source": "a calculated one from the Open Quantum Materials Database", "space_group": "C2", "cell": {"a": 6.736, "b": 11.639, "c": 6.93, "beta": 109.2}, "sites": [["In", "2a", 0, 0, 0], ["Ir", "2a", 0, 0.6665, 0], ["Br", "4c", 0.2197, 0.82, 0.2249], ["Br", "4c", 0.2283, 0.6631, 0.7787], ["Br", "4c", 0.2324, 0.517, 0.2231]]}}, "values": {"formation_energy_eV_per_atom": -0.706, "energy_above_hull_meV_per_atom": 0, "cohesive_energy_eV_per_atom": 3.1, "band_gap_eV": 2.13, "gap_is_direct": false, "least_direct_gap_eV": 2.23, "density_g_per_cm3": 5.7, "volume_Å3_per_atom": 28.66, "magnetic_order": "none", "formation_energy_with_spin_orbit_eV_per_atom": -0.704, "band_gap_with_spin_orbit_eV": 2.07, "least_direct_gap_with_spin_orbit_eV": 2.15, "dimensions_of_bonding": 2, "is_polar": true, "nearest_neighbours_Å": {"Ir–Br": 2.49, "In–Br": 2.68}, "neighbours": {"In": "6 Br (2 at 2.68, 2 at 2.69 and 2 at 2.70 Å) [InBr₆ octahedron, angles 82 to 94°]", "Ir": "6 Br at 2.49 Å [IrBr₆ octahedron]", "Br1": "1 Ir at 2.49 Å and 1 In at 2.69 Å (Ir–Br–In 94°)", "Br2": "1 Ir at 2.49 Å and 1 In at 2.68 Å (Ir–Br–In 95°)", "Br3": "1 Ir at 2.49 Å and 1 In at 2.70 Å (Ir–Br–In 94°)"}, "shortest_distances_of_other_pairs_Å": {"In–Ir": 3.79}, "lowest_mixture_of_other_formulas": [{"formula": "InBr3", "space_group": "C2/m", "share_of_atoms": 0.5, "formation_energy_eV_per_atom": -1.007, "structure_is_from": "the Materials Project"}, {"formula": "IrBr3", "space_group": "Fddd", "share_of_atoms": 0.5, "formation_energy_eV_per_atom": -0.388, "structure_is_by_analogy": true}], "energy_above_that_mixture_meV_per_atom": -9}, "notes_on_the_results": {"notes": ["The strongest bonds, judged by their lengths, form layers, and the shortest contact between those is Br–Br at 3.78 Å.", "No moments survive from a start with parallel spins.", "The band gap is indirect, from a point near k = (0.5, 0, −0.54) to the zone-boundary point k = (0, 1, 0.5). The least direct gap lies at the zone-boundary point k = (0, 1, 0.5). Here k is in the reciprocal axes of the conventional cell."]}, "run_times": {"relaxation_and_ground_state": ["The learned potential PET-MAD, first guess at the structure, which DFT may not use (8 atoms): 10 s on 4 vCPUs (AMD EPYC).", "r²SCAN+rVV10 single point, 2 runs (8 atoms): 7 s (3×3×3 k-mesh) and 32 s (36 k-points, spin-polarised) on 4 vCPUs.", "r²SCAN+rVV10 relaxation (8 atoms, 36 k-points, 7 steps): 21 s on 4 vCPUs (AMD EPYC).", "r²SCAN+rVV10 relaxation (8 atoms, 192 k-points, 2 steps): 10 s on 16 vCPUs (AMD EPYC).", "r²SCAN+rVV10 single point with band energies (8 atoms, 36 k-points, bands at 120 k-points): 10 s on 16 vCPUs (AMD EPYC).", "r²SCAN+rVV10 single point with band energies, 2 runs (8 atoms, 36 k-points): 18 s (bands at 17 k-points) and 19 s (bands at 69 k-points) on 4 vCPUs.", "r²SCAN+rVV10+SOC single point with band energies (8 atoms, 3×3×3 k-mesh, bands at 9 k-points): 6 s on 16 vCPUs (AMD EPYC).", "Together these used 14 vCPU-minutes."]}}